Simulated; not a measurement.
{"formula": "Sr2AgSn", "space_group": "P4/mmm", "property": "Mössbauer parameters", "of": {"nucleus": "119Sn"}, "method": {"name": "r²SCAN", "program": "dft", "known_error": "In our tests its isomer shifts missed 27 measured ones by 0.12 mm/s on average, and its splittings were typically a quarter off, and too large for tin(II)."}, "notes": ["The parameters are for atoms at rest. Velocities are for the γ ray of 23.87 keV. The splitting has the sign of eQVzz, for the excited level's tabulated quadrupole moment Q of −132 mb (Stone, IAEA, INDC(NDS)-0833, 2021).", "The isomer shift is against CaSnO₃ or SnO₂, from the density at the nucleus by a straight line that is fitted to the measured shifts of 27 sites. How well it ranks similar crystals hasn't been tested.", "Spin–orbit coupling is left out, which can move the gradients at and beside Sn. In our tests it moved some heavy elements' by next to nothing, and Bi's in Bi₂Se₃ by over half."], "values": {"sites": {"Sn": {"isomer_shift_mm_per_s": 2.13, "quadrupole_splitting_mm_per_s": -1.48, "Vzz_1e21_V_per_m2": 17.9, "asymmetry": 0, "Vzz_axis": "along c (towards a neighbouring Sn)"}}}, "structure": {"cell": {"a": 5.729, "c": 3.826}, "sites": [["Sr", "2e", 0, 0.5, 0.5], ["Ag", "1a", 0, 0, 0], ["Sn", "1c", 0.5, 0.5, 0]], "relaxed_in": "r²SCAN", "starting_structure": "a calculated one from the Alexandria database"}, "ground_state": {"method": "r²SCAN", "program": "dft", "energy_above_hull_meV_per_atom": 87, "magnetic_order": "none"}, "notes_on_the_results": {"notes": ["By Löwdin's projections, Sn's valence shell holds 1.37 s and 3.07 p electrons, of which the p orbital along the axis of Vzz holds 0.84 electrons, and the two across it 1.11 each on average. These counts move charge from anions to cations, so they compare only between sites with like neighbours, and to about 0.03 electron. In our tests such counts followed large changes of a gradient, but not always those of about 10%. In a few test crystals an s electron was worth about +3.6 mm/s of shift, and a p electron −0.4.", "The remaining notes are on the crystal's structure and ground state.", "Another structure of this formula, one built by analogy with a form of Ca₂AgSn, in space group Fm-3m, lies 23 meV per atom below the crystal."]}, "run_times": {"this_property": ["r²SCAN single point with electric field gradients (4 atoms, 7,840 k-points): 22 s on 16 vCPUs (Intel Xeon).", "r²SCAN single point with electric field gradients (4 atoms, 2,940 k-points): 34 s on 4 vCPUs (Intel Xeon).", "r²SCAN single point (4 atoms, 1,536 k-points): 47 s on 4 vCPUs (Intel Xeon).", "Together these used 11 vCPU-minutes."]}}